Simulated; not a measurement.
{"step": "CH3CCH* → CH3CC* + H*", "face": "NiAl(110)", "about": "Part of a network of reactions for the thermal atomic layer deposition of NiAl on itself. The slab was cut from the crystal at rev-vdW-DF2's lattice (a = 2.881 Å), and is 6.2 Å thick, with its lowest 50% of atoms held and Al and Ni outermost. In rev-vdW-DF2 it had the lowest surface energy of 8 endings of 5 low-index faces that aren't polar, each in its smallest cell, at chemical potentials midway between those of the film's equilibria with its two neighbouring solids. In rev-vdW-DF2's tests of this slab with Cl, CO and an adatom, a finer k-mesh than the energies' moved an energy of adsorption by up to 0.02 eV (1.2%), a wider cell (where the site was the same) by 0.01 eV (1.1%), and more held layers by 0.04 eV (2.9%), where the percentages are of those energies' mean size.", "method": "Plane-wave PAW DFT in our DFT code. rev-vdW-DF2 made the structures and vibrations, from starts that learned potentials proposed, and r²SCAN+rVV10, optB88-vdW and RPBE are single points on those structures. optB88-vdW is close kin to rev-vdW-DF2, so their agreement shows little, and RPBE has no dispersion, so it binds large fragments too weakly. A star marks what is adsorbed. Each fragment is alone in its cell on a clean face, where a film that grows is crowded and rough. Energies are electronic, with no zero-point energy unless they say so. The slab is Al32Ni32, with its lowest 32 atoms held, in a cell of 0.94 nm² by 22.5 Å, with a dipole correction. Its k-mesh is 2×2 shifted for structures and 3×3 for energies, which are extrapolated from a Gaussian smearing of 0.2 eV. Each energy had a search for lower electronic states. rev-vdW-DF2's also tested for a magnet, and the other methods have spin only where it found one. Wavenumbers are with the slab held still, so by the reduced mass the stretch of a bond to one of its atoms is too low, by up to about half where that atom is much the lighter. Reactants and products are each at their lowest found, and apart, from runs that aren't among those timed here. Free molecules and solids were relaxed in rev-vdW-DF2 too, in cells and meshes of their own, and each method has one cutoff for them and the slab. Atoms count as bonded within 1.22 times the sum of their covalent radii plus 0.1 Å, and hollows of different stacking aren't told apart.", "search": "The learned potential PET-MAD began 18 scans and 40 guesses with the bonds half made, and refined the lowest, which it also tried at 24 other places. Another learned potential climbed from 32 copies of the lowest tops. DFT tried 2 of the lowest paths, and a lower one may exist. Moves between sites and conformers are taken to be faster than the step. One calculator jumped between all these structures, which is the likely cause of any warning on its trajectory's energy.", "known_errors": ["Against 15 barriers of small molecules on Ru, Rh, Ir and NiAl, derived from measurements (three are those of functionals that match molecular beams, one of them RPBE), the mean absolute error was 0.41 eV (46% of the mean size) in rev-vdW-DF2, 0.50 (55%) in r²SCAN+rVV10, 0.35 (39%) in optB88-vdW and 0.16 (18%) in RPBE. On average rev-vdW-DF2 put the 7 from the gas 0.56 eV (77%) too low, the 5 splittings on the surface 0.29 eV (31%) too low and the 3 recombinations 0.28 eV (22%) too high. In rev-vdW-DF2, 29 differences between them of over 0.2 eV (0.87 on average) were 58% off, and 86% had the right sign. So rev-vdW-DF2 missed our pass mark (0.2 eV and 25%, with differences under 50% off and 85% right in sign). RPBE met it. Trends between faces are barely tested. No measured case had a halogen, a precursor or a large ligand, or was on Mo or a silicide.", "A random 162 steps were searched again on PET-MAD alone, about three times as hard and from another seed. In rev-vdW-DF2 its top was over 0.1 eV lower (about 14% of a typical barrier) in 24, and that much higher in 11. Only 10 of the lower ones were converged saddles that lead to the products, and those were at most 0.5 eV lower.", "As a test of the program alone, VASP made r²SCAN+rVV10 single points on the same structures for 1099 steps of smaller fragments without spin. Its barriers differed from our DFT code's by a mean 0.004 eV (0.6% of their mean size), and by at most 0.03."], "outcome": "The top is a saddle that was converged on DFT's forces, with a negative curvature along its mode. DFT relaxations from its two sides gave the structures before and after it. Those could stop at 0.05 eV/Å, so either may be a shelf and no true minimum.", "top_above_the_reactants_eV": {"rev-vdW-DF2": 1.33, "r²SCAN+rVV10": 1.31, "optB88-vdW": 1.42, "RPBE": 1.35, "range": "0.11 eV, 8% of their mean size (0.11 eV without RPBE)"}, "top_above_the_free_molecule_eV": {"rev-vdW-DF2": -0.67, "r²SCAN+rVV10": -0.98, "optB88-vdW": -0.51, "RPBE": 0.22, "range": "1.20 eV, 202% of their mean size (0.47 eV without RPBE)", "signs": "differ, but only by RPBE's"}, "reaction_energy_eV": {"rev-vdW-DF2": 0.39, "r²SCAN+rVV10": 0.33, "optB88-vdW": 0.42, "RPBE": 0.5, "range": "0.17 eV, 41% of their mean size (0.09 eV without RPBE)", "signs": "agree"}, "rates": {"about": "By transition-state theory, at kT/h over the highest in free energy of the top and the two sides, with no tunnelling, diffusion or count of equivalent paths. Where two fragments meet, a constant is per site, and is to be multiplied by both coverages. The adsorbate's atoms vibrate harmonically on a rigid slab, with imaginary modes and those under 50 cm⁻¹ raised to that, which understates the entropy of what is loosely bound.", "°C": [200, 300, 400], "forward": {"rev-vdW-DF2_zero_point_change_to_the_top_eV": -0.17, "rev-vdW-DF2_prefactor_over_the_top_at_300_°C_per_s": "3.8e+13", "log10_rate_constant_per_s": {"rev-vdW-DF2": [1.0, 3.3, 4.9], "r²SCAN+rVV10": [1.3, 3.5, 5.1], "optB88-vdW": [0.1, 2.5, 4.3], "RPBE": [0.8, 3.1, 4.8], "range": [1.2, 1.0, 0.8], "range_without_RPBE": [1.2, 1.0, 0.8]}}, "backward": {"rev-vdW-DF2_zero_point_change_to_the_top_eV": -0.03, "rev-vdW-DF2_prefactor_over_the_top_at_300_°C_per_s": "2.8e+13", "log10_rate_constant_per_s": {"rev-vdW-DF2": [3.6, 5.4, 6.7], "r²SCAN+rVV10": [3.2, 5.1, 6.4], "optB88-vdW": [3.0, 4.9, 6.2], "RPBE": [4.6, 6.2, 7.4], "range": [1.6, 1.3, 1.2], "range_without_RPBE": [0.6, 0.5, 0.5]}}, "from_the_gas": {"about": "Of an ideal gas that is trapped at every collision, and then either leaves or takes this step, on 15 sites a nm².", "collisions_per_site_and_s_at_10_Pa": [13000.0, 12000.0, 11000.0], "log10_chance_per_collision": {"rev-vdW-DF2": [0.0, 0.0, 0.0], "r²SCAN+rVV10": [0.0, 0.0, 0.0], "optB88-vdW": [0.0, 0.0, 0.0], "RPBE": [-5.0, -4.7, -4.4], "range": [5.0, 4.7, 4.4], "range_without_RPBE": [0.0, 0.0, 0.0]}}}, "in_rev-vdW-DF2": {"apart": {"CH3CCH*": "C to 1 Al and 2 Ni (×2)", "CH3CC*": "C to 1 Al and 2 Ni; C to 1 Al and 1 Ni", "H*": "H to 1 Al and 2 Ni"}, "along_the_path": {"before": {"eV_against_the_top_on_the_structures_mesh": -1.0, "parting_C1–H2_Å": 1.1, "bonded": "C to 1 Al and 2 Ni; C to 2 Al and 1 Ni"}, "top": {"eV_against_the_top_on_the_structures_mesh": 0.0, "parting_C1–H2_Å": 1.58, "bonded": "C to 2 Al and 2 Ni; H to 1 Ni; C to 1 Al and 1 Ni"}, "after": {"eV_against_the_top_on_the_structures_mesh": -0.91, "parting_C1–H2_Å": 3.08, "bonded": "C to 2 Al and 2 Ni; H to 1 Al and 2 Ni; C to 1 Al and 1 Ni"}}, "at_the_top": {"bonds_to_the_slab_Å": {"C1–Ni(s)": [1.84, 2.07], "C1–Al(s)": [2.2, 2.48], "H2–Ni(s)": [1.51], "C3–Ni(s)": [1.99], "C3–Al(s)": [2.36]}, "own_bonds_Å": {"C1–C3": 1.32, "C3–C4": 1.48, "C4–H5": 1.1, "C4–H6": 1.1, "C4–H7": 1.1}, "bader_charge_e": -1.02, "bader_charges_e": {"C1": -0.79, "H2": -0.01, "C3": -0.38, "C4": 0.07, "H5": 0.04, "H6": 0.03, "H7": 0.03}, "work_function_eV": {"clean": 4.89, "with_it": 4.21}, "d_band_centre_of_the_bonded_atoms_when_clean_eV": -1.53, "largest_move_of_a_slab_atom_Å": 0.31, "wavenumbers_cm-1": "825i 68 126 137 215 240 298 338 368 516 923 973 1028 1345 1406 1420 1643 1791 2920 2982 3004", "structure_Å": "C1 0.00 0.00 0.99; H2 0.73 1.29 1.53; C3 -0.15 -1.14 1.63; C4 -0.06 -1.76 2.97; H5 -1.03 -1.64 3.49; H6 0.72 -1.28 3.58; H7 0.15 -2.84 2.91; Al(s) -1.91 1.20 -0.05; Al(s) 1.51 -1.22 -0.04; Ni(s) 0.72 1.39 0.02; Ni(s) -1.25 -1.29 -0.02"}}, "notes": ["No barrier was sought between the gas and its adsorbed state."], "run_times": ["a search for a fragment's poses with the learned potential PET-MAD (71 atoms): 224 s on 16 vCPUs (AMD EPYC).", "a search for a step's saddles with the learned potential PET-MAD (71 atoms): 467 s on 16 vCPUs (AMD EPYC).", "rev-vdW-DF2 search for a saddle and its ends in our DFT code, with the learned potential PET-MAD choosing the steps (71 atoms): 450 s on 16 vCPUs (AMD EPYC).", "rev-vdW-DF2 relaxation of a slab in our DFT code (64 atoms): 23 s on 16 vCPUs (AMD EPYC).", "rev-vdW-DF2 single point on a slab in our DFT code, with a search for lower electronic states, 3 runs (64 to 71 atoms): 11 to 152 s each on 16 vCPUs (AMD EPYC).", "r²SCAN+rVV10 single point on a slab in our DFT code, with a search for lower electronic states, 2 runs (64 to 71 atoms): 71 to 139 s each on 16 vCPUs (AMD EPYC).", "optB88-vdW single point on a slab in our DFT code, with a search for lower electronic states, 2 runs (64 to 71 atoms): 18 to 30 s each on 16 vCPUs (AMD EPYC).", "RPBE single point on a slab in our DFT code, with a search for lower electronic states, 2 runs (64 to 71 atoms): 17 to 30 s each on 16 vCPUs (AMD EPYC).", "searches for saddles and their ends with a learned potential, and not DFT (71 atoms): 18 s on one shared H100.", "rev-vdW-DF2 force constants of an adsorbate by finite differences in our DFT code, 2 runs (71 atoms): 183 to 257 s each on 16 vCPUs (AMD EPYC)."]}